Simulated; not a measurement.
{"formula": "Sc5Te4", "space_group": "I4/m", "property": "surface energy and work function", "of": {"face": "(1 0 0)", "termination": "Te, with Sc at 0.84 Å beneath it as cut"}, "method": {"name": "r²SCAN+rVV10 on a slab", "program": "dft", "known_error": "In our r²SCAN tests on four faces of Fe and Ni, work functions were 0.25 to 1.0 eV too low, and Fe's mean surface energy matched measurement; other magnets' are untested."}, "notes": ["The slab was started in the crystal's magnetic order, and no other was tried at the face.", "The surface stress is rough: in our test on one face of a metal, it went from 0.8 to 1.9 N/m with the mesh and the thickness.", "The moments are sizes, for each element's outermost atoms, however deep those lie. Each is within a sphere whose radius is about 0.4 of its atom's shortest bond, so a change in that bond at the face changes the value by that alone.", "The cut isn't flat, but goes round some atoms.", "The cut breaks 9.0 Sc–Sc (3.62 Å) and 9.0 Sc–Te (2.91 Å) bonds per nm², for the two new faces together.", "The slab is bare and stoichiometric. A learned potential (PET-OMat) chose its cut and starting positions, from which r²SCAN+rVV10 relaxed it. A reconstruction may have been missed, and no other thickness was tried.", "The values leave out spin–orbit coupling.", "The remaining notes are on the crystal's structure and ground state.", "r²SCAN+rVV10 can give a metal moments that are too large, or that the real one lacks, and can choose the wrong order."], "caution": "The crystal's structure or ground state is in some doubt; see the notes after the results.", "structure": {"cell": {"a": 10.86, "c": 4.074}, "sites": [["Sc", "2a", 0, 0, 0], ["Sc", "8h", 0.307, 0.3757, 0], ["Te", "8h", 0.0601, 0.2707, 0]], "relaxed_in": "r²SCAN+rVV10", "starting_structure": "a calculated one from the Alexandria database", "slab": {"atoms": 18, "thickness_A": 10.9, "surface_cell": {"a": 4.07, "b": 10.86, "gamma": 90.0}}}, "values": {"surface_energy_J_per_m2": 0.68, "work_function_eV": 3.18, "tensile_surface_stress_averaged_over_directions_N_per_m": 0.4, "outer_atoms_move_out_from_slab_middle_A": {"Te": 0.05}, "moment_within_spheres_of_topmost_atoms_μB": {"Sc": 0.41}, "their_moment_within_spheres_in_the_crystal_μB": {"Sc": 0.52}}, "ground_state": {"method": "r²SCAN+rVV10", "program": "dft", "energy_above_hull_meV_per_atom": 68, "magnetic_order": "ferromagnetic", "kind_of_order_is_decided_in_this_method": false}, "notes_on_the_results": {"notes": ["The remaining notes are on the crystal's structure and ground state.", "The magnetic order is undecided, since the lowest states are too close to rank with confidence."]}, "run_times": {"this_property": ["The learned potential PET-OMat, first guess at the structure, which DFT may not use (9 atoms): 7 s on 4 vCPUs (Intel Xeon).", "The learned potential PET-OMat, screening and relaxations of candidate slabs, 3 runs (at most 96 atoms): from 33 s (1 face) to 4.5 min (14 faces) on 16 vCPUs, summing to 5.8 min.", "r²SCAN+rVV10 relaxation in a fixed cell (18 atoms, 45 k-points, spin-polarised, cell with vacuum, 7 steps): 7 s on one H100 GPU.", "r²SCAN+rVV10 relaxation in a fixed cell, 2 runs (spin-polarised, cell with vacuum): 87 s (18 atoms, 36 k-points, 6 steps) and 4.5 min (27 atoms, 27 k-points, 5 steps) on 16 vCPUs (Intel Xeon).", "r²SCAN+rVV10 single point, 4 runs (spin-polarised): from 2.2 min (18 atoms, 70 k-points, cell with vacuum) to 8.6 min (18 atoms, 98 k-points, cell with vacuum) on 4 vCPUs, summing to 22 min.", "r²SCAN+rVV10 single point (27 atoms, 56 k-points, spin-polarised, cell with vacuum): 70 s on 16 vCPUs (AMD EPYC).", "r²SCAN+rVV10 single point (9 atoms, 882 k-points, spin-polarised): 6 s on one H100 GPU.", "Together these used 4.9 vCPU-hours and 12 s of an H100.", "These runs were for 3 cuts of its faces together."]}}